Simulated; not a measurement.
{"subject": "Diffusion of one Co adatom on bare θ-TaN(0001), ending in Ta", "series": ["Adatoms on bare θ-TaN(0001), ending in Ta, in which the adatom changes", "Co adatoms on bare faces of compounds and semiconductors, in which the substrate changes"], "substrate": "The cell has Ta₄₈N₃₆ and one adatom, in 10.15 × 10.15 Å at 120°, and is 24.1 Å high. The slab was cut from the bulk crystal, with 7 atomic layers, and Ta outermost on both sides. The lowest 3 are held at the bulk's places. Its lattice constants are r²SCAN+rVV10's. θ-TaN has the structure of WC, and isn't the usual hexagonal phase, ε. Barrier films are mostly cubic or amorphous. The clean slab was relaxed in each semilocal method, also from one random shake, which found nothing lower by over 0.02 eV.", "method": {"rev-vdW-DF2": "Plane-wave PAW in the DFT code, with a cutoff of 510 eV (the middle of a smooth one), 3 × 3 k-points centred on Γ, Gaussian smearing of 0.15 eV extrapolated to zero, and a dipole correction. Spin is collinear, with a free moment. Each site and saddle is converged to 0.03 eV/Å on DFT's own forces, and each saddle's DFT curvature along its path is negative or nearly zero, unless a doubt says otherwise. Forces had an SCF tolerance of 1e-6 eV an atom, which is looser than the default. Each energy had the default, and the program's search for lower electronic states. In a magnetic slab that search keeps the order of the slab's moments.", "r²SCAN+rVV10": "Converged in the same way in the same cell, with a cutoff of 510 eV. Its points began at rev-vdW-DF2's, and it had no search of its own for other sites or paths.", "RPBE": "Converged in the same way in the same cell, with a cutoff of 510 eV. Its points began at rev-vdW-DF2's, and it had no search of its own for other sites or paths.", "search": "The learned potential PET-OMat-S v1.0.0, corrected to this case's 14 rev-vdW-DF2 points, proposed the structures. From 6 unlike places it found 2 sites and traced 2 paths between sites. Exchange with the surface's atoms isn't covered. Every energy here is DFT's, but which sites a saddle joins, and the stability of each point in other directions, rest on that corrected potential.", "left_out": "The energies have no zero-point or thermal part, and no spin–orbit coupling. The cell is neutral, and the surface has no defects but those named."}, "known_errors": ["Against 87 measured barriers on flat faces, mostly of metals, r²SCAN+rVV10's median error is 26% (0.08 eV), more often too high than too low, which misses our mark of 20%. Between cases that share an adatom or a substrate and differ by over 0.1 eV, it has the right order in 169 of 186 pairs, with a mean error of 47% of the mean difference. The measurements have errors too, and those of different laboratories sometimes differ severalfold. Only 9 of them aren't on metals (Ge(001), Si(001), TiO2(110), graphene), and there the median error is 31% (0.09 eV), or 26% in PBEsol.", "Against 26 measured adsorption energies of metal atoms, nearly all on metals, r²SCAN+rVV10's median error is 26% (0.53 eV; always guessing the measured median gives 15%), and it binds too strongly in 21. That misses our mark of 10%.", "A harder search from other starts, begun on another potential, was made for 19 random cases of this sort (4 slower ones, on the less symmetric faces above all, had not ended, and may do worse). It changed 1 of 18 barriers by over 0.03 eV (+0.12 eV), and 3 more had a value in only one of the searches. Rearranged structures are only met by chance, and it met one over 0.1 eV below the usual search's lowest in 4 of those cases. In one its lowest site was 0.1 eV (3%) lower.", "Thicker or wider slabs of this sort weren't tried with an adatom."], "meanings": "An adsorption energy is from the clean slab and the free atom, and is negative where the atom binds. A barrier for hopping is the highest saddle on the lowest route that was found from the adatom's lowest site to a copy of it, less that site's energy. A structure counts as rearranged, and not as a site, if an atom of the slab has left its place, or if the adatom lies over 2 Å below where it would touch the slab from above (by covalent radii).", "doubts": ["Some of these results are doubtful; see the notes after them."], "energies_eV": {"barrier for hopping, in the easiest direction": {"rev-vdW-DF2": 0.338, "r²SCAN+rVV10": 0.197, "RPBE": 0.248}, "adsorption energy": {"rev-vdW-DF2": -5.165, "r²SCAN+rVV10": -4.79, "RPBE": -4.43}}, "agreement_between_methods": ["The barrier for hopping spans 0.141 eV among these 3 methods, or 54% of their mean size.", "The adsorption energy spans 0.735 eV among these 3 methods, or 15% of their mean size.", "They agree on the sign of each energy that more than one of them gives."], "rates_per_second": {"about": "At 25, 100, 250 and 400 °C, for crossing one copy of that saddle from the site that its barrier counts from, by transition-state theory with no tunnelling or recrossing. Every method takes rev-vdW-DF2's prefactors, which treat the adatom alone, on a held slab, as a quantum harmonic oscillator. The prefactors haven't been checked against measurements, and an error of 0.1 eV in a barrier changes a rate 49-fold at 25 °C and 5.6-fold at 400 °C.", "hopping, in the easiest direction": {"prefactor": "3.9e12, 3.9e12, 3.8e12, 3.8e12 (from vibrations of 3.8, 3.8 and 7.7 THz at the site, and 4.6 and 6.4 THz across the saddle)", "rev-vdW-DF2": "7.6e6, 1.1e8, 2.1e9, 1.1e10", "r²SCAN+rVV10": "1.8e9, 8.5e9, 4.9e10, 1.3e11", "RPBE": "2.5e8, 1.7e9, 1.6e10, 5.3e10", "fastest_over_slowest": "2.4e2, 80, 23, 11"}}, "routes_in_rev-vdW-DF2": {"barrier for hopping, in the easiest direction": "Routes of this height span the whole plane. On the corrected potential one of them has 2 moves, of 1.7 and 1.7 Å, and advances by (-2.5, -1.5) Å."}, "sites_and_saddles_in_rev-vdW-DF2": {"lowest site": {"nearest_neighbours_A": "3 Ta at 2.43", "height_over_the_clean_slab's_outermost_atom_A": 1.76, "most_displaced_atom_of_the_slab": "Ta, by 0.02 Å", "adatom's_Bader_charge_e": -0.6, "adatom's_Hirshfeld_moment_muB": 0.0, "change_in_the_work_function_eV": -0.39, "atoms_around_the_adatom_A": "Co 0.00 0.00 0.00; Ta 1.70 0.00 -1.74; Ta -0.85 1.47 -1.74; Ta -0.85 -1.47 -1.74; N 0.00 0.00 -3.22; Ta 1.69 2.92 -1.75; Ta 1.69 -2.92 -1.75; Ta -3.37 0.00 -1.75"}, "saddle of the hop": {"energy_over_the_lowest_site_eV": 0.338, "nearest_neighbours_A": "2 Ta at 2.37", "height_over_the_clean_slab's_outermost_atom_A": 1.81, "most_displaced_atom_of_the_slab": "Ta, by 0.06 Å", "adatom's_Bader_charge_e": -0.56, "adatom's_Hirshfeld_moment_muB": 1.25, "cell's_moment_muB": 1.08, "change_in_the_work_function_eV": -0.39, "adatom's_rough_share_of_the_motion_along_the_path": 0.97, "atoms_around_the_adatom_A": "Co 0.00 0.00 0.00; Ta 1.23 -0.89 -1.82; Ta -1.39 0.62 -1.82; Ta 1.17 2.03 -1.76; Ta -1.33 -2.31 -1.77; N -0.50 -0.87 -3.27; N 2.05 0.60 -3.28; N -0.50 2.07 -3.28"}, "other site 1": {"energy_over_the_lowest_site_eV": 0.23, "nearest_neighbours_A": "3 Ta at 2.48", "height_over_the_clean_slab's_outermost_atom_A": 1.8, "most_displaced_atom_of_the_slab": "Ta, by 0.02 Å", "adatom's_Bader_charge_e": -0.59, "adatom's_Hirshfeld_moment_muB": 1.46, "cell's_moment_muB": 1.38, "change_in_the_work_function_eV": -0.37, "atoms_around_the_adatom_A": "Co 0.00 0.00 0.00; Ta 0.86 1.48 -1.79; Ta -1.71 0.00 -1.79; Ta 0.86 -1.49 -1.79; N -0.85 1.47 -3.26; N 1.70 0.00 -3.26; N -0.85 -1.47 -3.26; Ta -1.70 2.94 -1.79; Ta 3.40 0.00 -1.79; Ta -1.70 -2.94 -1.79"}}, "clean_surface": {"work_function_eV": {"rev-vdW-DF2": 5.22, "r²SCAN+rVV10": 5.22, "RPBE": 4.92}, "top_layer's_d_band_centre_from_the_Fermi_level_eV": {"rev-vdW-DF2": {"Ta": 1.27}}, "largest_Hirshfeld_moment_of_an_atom_muB": {"rev-vdW-DF2": 0.0, "r²SCAN+rVV10": 0.32, "RPBE": 0.0}}, "free_atom": {"moment_muB": {"rev-vdW-DF2": 3.0, "r²SCAN+rVV10": 3.0, "RPBE": 3.0}}, "notes_on_the_results": {"doubts": ["For the clean slab, the program warned in r²SCAN+rVV10 that a lower magnetic order may exist.", "For the lowest site, saddle of the hop, other site 1 and clean slab, the program warned in r²SCAN+rVV10 that it couldn't confirm the electronic state as the lowest.", "The methods give the adatom unlike spins at its lowest site, with 0.0 μB in rev-vdW-DF2, 1.7 μB in r²SCAN+rVV10 and 1.1 μB in RPBE.", "The clean slab is magnetic in r²SCAN+rVV10 (up to 0.32 μB on an atom), but not in rev-vdW-DF2 and RPBE. That magnetism may be an error of the functional, which its values then carry."]}, "run_times": ["r²SCAN+rVV10 relaxation of a clean slab (84 atoms): 3,736 s on 16 vCPUs (AMD EPYC).", "rev-vdW-DF2 relaxation of a clean slab, 2 runs (84 atoms): 76 to 416 s each on 16 vCPUs (AMD EPYC).", "search for sites and paths on the learned potential PET-OMat-S v1.0.0 (85 atoms): 70 s on 8 vCPUs (Intel Xeon).", "rev-vdW-DF2 single points that steer the search in the DFT code, 3 runs (85 atoms): 97 to 288 s each on 16 vCPUs (AMD EPYC).", "search for sites and paths on the learned potential PET-OMat-S v1.0.0, corrected to the DFT points so far, 4 runs (85 atoms): 115 to 170 s each on 8 vCPUs (AMD EPYC, Intel Xeon).", "rev-vdW-DF2 points that settle a minimum, and its search for lower states, in the DFT code, 2 runs (85 atoms): 465 to 753 s each on 16 vCPUs (AMD EPYC).", "rev-vdW-DF2 points that settle a saddle, and its search for lower states, in the DFT code (85 atoms): 768 s on 16 vCPUs (AMD EPYC).", "rev-vdW-DF2 single point of a clean slab, with the search for lower states, in the DFT code (84 atoms): 363 s on 16 vCPUs (AMD EPYC).", "rev-vdW-DF2 states of a free atom in the DFT code (1 atoms): 67 s on 8 vCPUs (AMD EPYC).", "rev-vdW-DF2 single points for the adatom's vibrations in the DFT code, 2 runs (85 atoms): 243 to 726 s each on 16 vCPUs (AMD EPYC).", "r²SCAN+rVV10 single point of a clean slab, with the search for lower states, in the DFT code (84 atoms): 2,567 s on 16 vCPUs (AMD EPYC).", "r²SCAN+rVV10 states of a free atom in the DFT code (1 atoms): 152 s on 8 vCPUs (AMD EPYC).", "r²SCAN+rVV10 points that settle a minimum, and its search for lower states, in the DFT code, 2 runs (85 atoms): 2,576 to 2,586 s each on 16 vCPUs (AMD EPYC).", "r²SCAN+rVV10 points that settle a saddle, and its search for lower states, in the DFT code (85 atoms): 3,259 s on 16 vCPUs (AMD EPYC).", "RPBE relaxation of a clean slab, 2 runs (84 atoms): 134 to 441 s each on 16 vCPUs (AMD EPYC).", "RPBE single point of a clean slab, with the search for lower states, in the DFT code (84 atoms): 514 s on 16 vCPUs (AMD EPYC).", "RPBE states of a free atom in the DFT code (1 atoms): 26 s on 8 vCPUs (AMD EPYC).", "RPBE points that settle a minimum, and its search for lower states, in the DFT code, 2 runs (85 atoms): 402 to 571 s each on 16 vCPUs (AMD EPYC).", "RPBE points that settle a saddle, and its search for lower states, in the DFT code (85 atoms): 662 s on 16 vCPUs (AMD EPYC)."]}